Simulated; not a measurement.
{"reaction": "Nb(nPr)F4 → NbF4 + nPr", "what": "Loss of nPr from tetrafluoro(propyl)niobium as a radical, in the gas", "ligands": {"nPr": "propyl"}, "about": "Each species is calculated as one uncharged molecule in vacuum, in its lowest form found, whatever its form in a real solid, liquid or vapour. Molecules are chosen to fill series, and some have never been made.", "series": ["Loss of X from NbF4X as a radical, in the gas"], "method": {"program": "The DFT code, in Gaussian basis sets, with all electrons and scalar relativity (X2C).", "structures": "Shapes, conformers and spins were searched with the learned potential OrbMol-v2. The lowest few of each spin were then relaxed in PBE0-D3(BJ), which also gave the harmonic vibrations. That used x2c-TZVPPall on C and H, and the energies' basis on other atoms.", "energies": "Single points on those structures, each with a search for lower electronic states, in x2c-TZVPPall (quadruple zeta from K on) with added diffuse functions, and with no counterpoise correction. Open shells are unrestricted, and so is a singlet where that lowers it. Each species has the spin that is lowest in ωB97M-V, which is the main method. ωB97M(2) is a double hybrid. Its second-order term can fail badly for a partly filled d shell, above all in the first row.", "CCSD(T)": "On restricted Hartree–Fock orbitals, in x2c-TZVPPall, plus MP2's change on going to x2c-QZVPPall with added diffuse functions. Hf to Hg instead have cc-pwCVTZ-PP and cc-pwCVQZ-PP, with core potentials. The valence is correlated, with any shells just under it, and the rest is frozen. It isn't extrapolated to a complete basis.", "thermal_terms": "An ideal gas at 1 bar, of rigid rotors with PBE0-D3(BJ)'s unscaled harmonic vibrations. The entropy of modes under about 100 cm⁻¹ is damped by Grimme's formula. Only one conformer counts, so entropies and free energies of floppy molecules are rough. All the methods share these terms, and the spin–orbit shift.", "charges_and_bond_orders": "Intrinsic charges and spin populations come from the DFT code's own form of intrinsic atomic orbitals, and bond orders are Wiberg–Mayer indices in similar orbitals.", "spin_orbit_coupling": "Its shift is that of self-consistent two-component PBE0, in a triple-zeta basis with spin–orbit core potentials on heavy atoms. A light degenerate radical has its first-order lowering instead, and a free F, Cl or Br atom has its hydride's shift plus that lowering (an atom's from the DFT code's built-in PBE atom)."}, "check_against_measurements": "This reaction counts as unchecked, as the check had too few cases like it. On 30 measured transition metals' bond enthalpies (nearly all to F, Cl or methyl, and none of them to Zr or Hf), ωB97M-V is off by a mean of 18 kJ/mol (4.8%), and passes the marks that were set beforehand.", "check_of_the_search": "Of 139 random reactions that were searched again, with 2.5 times the effort and other random starts, 0 of 263 species and 2 of 32 saddles came out over 4 kJ/mol lower. The largest fall in a barrier was 41 kJ/mol (13%). The reaction enthalpies moved by a mean of 0.1 kJ/mol (0.04%). That leaves out 1 whose repeat hadn't ended.", "products_less_reactants": {"enthalpy_at_298_K_kJ_per_mol": {"ωB97M-V": 215.0, "PBE0-D3(BJ)": 212.7, "r²SCAN-D4": 217.2, "ωB97M(2)": 224.9, "CCSD(T)": 226.7}, "agreement": "The 5 values agree on its sign. They span 14 kJ/mol, or 7% of ωB97M-V's.", "its_parts_kJ_per_mol": {"ωB97M-V electronic energy": 227.7, "spin–orbit shift": -0.2, "PBE0-D3(BJ) zero-point energy": -15.3, "heating to 298 K": 2.8}, "PBE0-D3(BJ)_entropy_at_298_K_J_per_mol_K": 190, "ωB97M-V_Gibbs_energy_at_1_bar_kJ_per_mol": {"298 K": 158, "500 K": 118, "700 K": 77}, "D3(BJ)_dispersion's_part_of_PBE0's_value_kJ_per_mol": 12.0}, "the_broken_bond_in_PBE0-D3(BJ)": {"ligand": "nPr", "distances_Å": {"Nb–C": 2.128}, "bond_order": 0.92, "relaxed_force_constant_N_per_m": 211, "ligand's_intrinsic_charge_e": -0.18, "ligand's_Bader_charge_e": -0.25, "electronic_energy_to_part_the_unrelaxed_fragments_kJ_per_mol": 299, "their_relaxation_afterwards_kJ_per_mol": {"the rest": -48, "the ligand": -26}}, "ceilings_on_the_rate": {"method": "A rough ceiling, as no path was searched: the equilibrium constant, times the rate at which the two products would rejoin if every collision of hard spheres 5 Å across did so, and at most kT/h. A barrier to rejoining, a change of spin or the need to line up makes the real rate lower, perhaps by powers of ten. It's the forward rate alone, in the high-pressure limit, so a small molecule at a reactor's pressure can be far slower, and a surface far faster. The rates aren't checked against measurements, and an error of 10 kJ/mol changes one 8-fold at 300 °C. The methods share their entropies, whose error can be tenfold too, and isn't in the spread.", "200 °C": {"log10_of_the_rate_per_s": {"ωB97M-V": -3.8, "PBE0-D3(BJ)": -3.5, "r²SCAN-D4": -4.0, "ωB97M(2)": -4.9, "CCSD(T)": -5.1}, "spread_across_methods_in_powers_of_ten": 1.6, "in_ωB97M-V": {"set_by": "the products' parting", "ΔH_kJ_per_mol": 214, "log10_of_the_prefactor_of_exp(−ΔH/RT)_per_s": 19.9}}, "300 °C": {"log10_of_the_rate_per_s": {"ωB97M-V": 0.4, "PBE0-D3(BJ)": 0.6, "r²SCAN-D4": 0.2, "ωB97M(2)": -0.5, "CCSD(T)": -0.7}, "spread_across_methods_in_powers_of_ten": 1.3, "in_ωB97M-V": {"set_by": "the products' parting", "ΔH_kJ_per_mol": 213, "log10_of_the_prefactor_of_exp(−ΔH/RT)_per_s": 19.8}}, "400 °C": {"log10_of_the_rate_per_s": {"ωB97M-V": 3.3, "PBE0-D3(BJ)": 3.5, "r²SCAN-D4": 3.1, "ωB97M(2)": 2.5, "CCSD(T)": 2.4}, "spread_across_methods_in_powers_of_ten": 1.1, "in_ωB97M-V": {"set_by": "the products' parting", "ΔH_kJ_per_mol": 212, "log10_of_the_prefactor_of_exp(−ΔH/RT)_per_s": 19.8}}}, "species": [{"species": "Nb(nPr)F4", "name": "tetrafluoro(propyl)niobium", "formula": "C3H7F4Nb", "spin": "singlet", "starts_relaxed": {"by the learned potential": 32, "by DFT, until clearly higher": 3}, "in_PBE0-D3(BJ)": {"bonds_to_the_centre": [{"ligand": "nPr", "count": 1, "distances_Å": {"Nb–C": 2.128}, "bond_order": 0.92, "relaxed_force_constant_N_per_m": 211, "ligand's_intrinsic_charge_e": -0.18}, {"ligand": "F", "count": 2, "distances_Å": {"Nb–F": 1.847}, "bond_order": 0.84, "relaxed_force_constant_N_per_m": 441, "ligand's_intrinsic_charge_e": -0.45}, {"ligand": "F", "count": 2, "distances_Å": {"Nb–F": 1.872}, "bond_order": 0.79, "relaxed_force_constant_N_per_m": 406, "ligand's_intrinsic_charge_e": -0.48}], "angles_degrees": {"C–Nb–F": [85, 116, 117], "F–Nb–F": [91, 93, 94, 126, 170]}, "centre's_charge_e": {"intrinsic": 2.02, "Bader": 2.85}, "dipole_moment_D": 2.2, "highest_filled_level_eV": -8.48, "orbital_gap_eV": 5.72, "zero_point_energy_kJ_per_mol": 268.6, "entropy_at_298_K_J_per_mol_K": 433, "strongest_harmonic_infrared_bands_[cm⁻¹,km/mol]": [[648, 44], [665, 155], [705, 258], [726, 208], [3129, 53]], "atoms_Å": "Nb 0.000 0.000 0.000; C -1.431 0.277 -4.148; C -0.566 0.319 -2.896; C -1.337 -0.114 -1.651; H -1.805 -0.733 -4.328; H -2.293 0.940 -4.047; H -0.864 0.589 -5.027; H 0.304 -0.330 -3.040; H -0.181 1.335 -2.762; H -2.183 0.549 -1.453; H -1.687 -1.146 -1.736; F 1.725 0.559 -0.348; F -0.576 1.775 0.145; F -0.685 -0.477 1.642; F 0.456 -1.759 -0.447"}}, {"species": "NbF4", "name": "niobium tetrafluoride", "formula": "F4Nb", "spin": "doublet", "⟨S²⟩_in_ωB97M-V": 0.751, "starts_relaxed": {"by the learned potential": 16, "by DFT, until clearly higher": 6}, "in_PBE0-D3(BJ)": {"bonds_to_the_centre": [{"ligand": "F", "count": 4, "distances_Å": {"Nb–F": 1.856}, "bond_order": 0.85, "relaxed_force_constant_N_per_m": 442, "ligand's_intrinsic_charge_e": -0.47}], "angles_degrees": {"F–Nb–F": [100, 130]}, "centre's_charge_e": {"intrinsic": 1.89, "Bader": 2.62}, "centre's_intrinsic_spin_population": 0.93, "dipole_moment_D": 0.0, "highest_filled_level_eV": -6.53, "orbital_gap_eV": 3.97, "zero_point_energy_kJ_per_mol": 21.6, "entropy_at_298_K_J_per_mol_K": 336, "strongest_harmonic_infrared_bands_[cm⁻¹,km/mol]": [[164, 59], [657, 118], [711, 485]], "atoms_Å": "Nb 0.000 0.000 0.000; F 0.040 1.350 -1.274; F -0.853 -0.076 1.647; F 1.773 0.017 0.551; F -0.960 -1.292 -0.924"}}, {"species": "nPr", "name": "propyl radical", "formula": "C3H7", "smiles": "[CH2]CC", "spin": "doublet", "⟨S²⟩_in_ωB97M-V": 0.753}], "run_times": ["search over shapes, conformers and spins, with the learned potential OrbMol-v2, 3 runs (5 to 15 atoms): 16 to 72 s each on 4 vCPUs (AMD EPYC).", "PBE0-D3(BJ) relaxations and vibrations, in the DFT code (15 atoms): 199 s on 8 vCPUs (AMD EPYC).", "single points in four functionals, with PBE0's charges and bond orders, in the DFT code (15 atoms): 75 s on 8 vCPUs (AMD EPYC).", "PBE0-D3(BJ) relaxations and vibrations, in the DFT code, 2 runs (5 to 10 atoms): 15 to 573 s each on 4 vCPUs (AMD EPYC).", "single points in four functionals, with PBE0's charges and bond orders, in the DFT code, 2 runs (5 to 10 atoms): 35 to 49 s each on 4 vCPUs (AMD EPYC).", "PBE0 single points without and with spin–orbit coupling, in the DFT code, 3 runs (5 to 15 atoms): 13 to 21 s each on 4 vCPUs (AMD EPYC).", "CCSD(T) in a triple-zeta basis, and MP2 in a quadruple-zeta one, in the DFT code (15 atoms): 354 s on 16 vCPUs (AMD EPYC).", "CCSD(T) in a triple-zeta basis, and MP2 in a quadruple-zeta one, in the DFT code, 2 runs (5 to 10 atoms): 22 to 115 s each on 8 vCPUs (AMD EPYC).", "PBE0-D3(BJ) single points of the two unrelaxed fragments, in the DFT code (5 atoms): 7 s on 4 vCPUs (AMD EPYC)."]}